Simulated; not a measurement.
{"formula": "Ca2Ag3", "space_group": "R-3m", "property": "optical response and colour of a metal", "method": {"name": "r²SCAN", "program": "dft", "known_error": "In our tests on 21 metals, its reflectance near 633 nm missed the measured one by 4 percentage points in the median, but by 19 to 28 in copper, TiN and AuAl₂, and in an earlier test by 38 in VN."}, "notes": ["The spectrum is that of independent particles, without local fields or spin–orbit coupling. The free electrons' damping isn't calculated, but taken as 0.1 eV. The transitions between bands are smeared by 0.1 eV, and their lifetimes, which would smooth peaks and dips, are left out.", "A reflectance is a flat surface's at normal incidence, and the colour is that of its mirror reflection in daylight. They and ε are means over polarisations. The film is free-standing and has that mean ε, and the sunlight is AM1.5G. The sphere is far smaller than the wavelength, and a value for a range is a mean over photon energy.", "r²SCAN puts the filled d bands of Ag too high, so any transitions from them begin too low, in a true metal by some tenths of an eV.", "The lowest plasmon is taken as the first energy at which ε₁ rises through zero with an ε₂ under 2, or under 5 if that zero is sharp. The strongest peak of energy loss can lie far higher."], "caution": "The crystal's structure or ground state is in some doubt; see the notes after the results.", "values": {"unscreened_plasma_energy_of_free_electrons_eV": 4.85, "least_unscreened_plasma_energy_over_polarisations_eV": 4.73, "polarisation_of_plasmon_and_onset": "none, as they are those of the mean ε", "lowest_plasmon_eV": 4.03, "interband_onset_eV": null, "width_of_clear_window_above_plasmon_eV": 0.0, "reflectance_percent": {"450 nm": 65, "550 nm": 71, "633 nm": 75, "650 nm": 75}, "permittivity_at_633_nm": {"ε1": -13, "ε2": 8.8}, "interband_ε2": {"0.5 eV": 44, "0.75 eV": 38, "1 eV": 33, "1.25 eV": 26, "1.5 eV": 17, "2 eV": 7.9, "3 eV": 3.3, "5 eV": 3.7}, "plasmonic_quality_−ε1/ε2_at_633_nm": 1.4, "colour_CIELAB": {"L*": 88, "a*": 1, "b*": 5, "C*": 5}, "sunlight_absorbed_by_an_opaque_piece_percent": 27, "daylight_through_a_10_nm_film_percent": 44, "width_of_hyperbolic_range_eV": 0.0, "absorption_of_a_small_sphere_in_water_um2_per_um3": {"400 to 700 nm": 38, "700 to 1350 nm": 4.4}, "mean_interband_ε2_from_800_to_2500_nm": 31}, "structure": {"cell": {"a": 4.704, "c": 19.92}, "sites": [["Ca", "6c", 0, 0, 0.4093], ["Ag", "3a", 0, 0, 0], ["Ag", "6c", 0, 0, 0.1531]], "relaxed_in": "r²SCAN", "starting_structure": "a calculated one from the Alexandria database"}, "ground_state": {"method": "r²SCAN", "program": "dft", "energy_above_hull_meV_per_atom": 78, "magnetic_order": "none"}, "notes_on_the_results": {"notes": ["The free electrons' plasma energy is 4.85 eV (4.7 across c and 5.1 along c). With the transitions between bands, the lowest plasmon lies at 4.03 eV, where the mean ε₁ rises through zero and ε₂, with the free electrons' part, is 1.7. By axis, the lowest plasmons are: 3.91 eV across c and 4.34 eV along c.", "Up to 8 eV, the mean ε₂ of the transitions between bands has a local peak of 4.2 at 5.8 eV. It is already over 1 at 0.3 eV, the lowest energy that is looked at, so no onset is given. It is over 1 at the plasmon, so no clear window, in which it would stay under 1, opens there.", "Between 0.5 and 5 eV, a small sphere of it in water absorbs with its most prominent peak at 3.47 eV, where its cross-section for each volume is 196 μm² per μm³ and ε is −3.5 + 1.1i for the polarisation that absorbs most. The sphere's plasmon needs ε₁ near −3.5 and a small ε₂.", "From 3.92 eV to 4.33 eV, ε₁ is negative for one polarisation and positive for another, and that is the widest of several such stretches. But to count as hyperbolic it has to be larger in size than ε₂ in both, and no such range is 0.05 eV wide. Within that stretch it comes nearest at 4.18 eV, where ε is 0.81 + 2.2i across c and −0.50 + 1.4i along c.", "The remaining notes are on the crystal's structure and ground state.", "Another structure of this formula, one from Alexandria in space group Cmce, lies 46 meV per atom below the crystal."]}, "run_times": {"this_property": ["r²SCAN single point with independent-particle optics (5 atoms, 500 k-points, 86 bands, k·p interpolation between the k-points): 25 s on 4 vCPUs (AMD EPYC)."]}}